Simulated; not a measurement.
{"formula": "Sc2FeAl4Si2", "space_group": "I4/mmm", "property": "Bader charges", "method": {"name": "r²SCAN, with Bader's analysis of the density", "program": "our DFT code", "known_error": "In our tests on over 100 crystals, our DFT code's and VASP's mean charges of an element differed by 0.01 e in the median, and by about 0.3 e at most, in perchlorates, where our DFT code's match a calculation with all the electrons."}, "notes": ["A Bader charge is not an oxidation state: in a salt it's usually smaller, and in an alloy it also counts how the atoms share the space.", "Our own script averages the atoms' charges, and gives any maximum of the density on a bond between two like atoms of a non-metal or metalloid to those atoms.", "Electrons between the atoms, as in an electride, count as an atom's unless the density has a maximum there.", "The remaining notes are on the crystal's structure and ground state.", "r²SCAN puts the magnetic metals Cr, Fe and Co too low in energy beside many of their compounds, so one that has been made can seem unstable, most of all where that element is among its competing phases.", "r²SCAN can give a metal moments that are too large, or that the real one lacks, and can choose the wrong order."], "values": {"mean_charges_e": {"Sc": 1.49, "Fe": -4.41, "Al": 1.52, "Si": -2.33}, "mean_basin_volumes_Å3": {"Sc": 11.8, "Fe": 31.3, "Al": 8.4, "Si": 30.3}}, "structure": {"cell": {"a": 3.986, "c": 18.806}, "sites": [["Sc", "4e", 0, 0, 0.1861], ["Fe", "2a", 0, 0, 0], ["Al", "8g", 0, 0.5, 0.0703], ["Si", "4e", 0, 0, 0.3322]], "relaxed_in": "r²SCAN", "starting_structure": "a calculated one, made by putting other elements into a structure from the Materials Project or the Crystallography Open Database and relaxing it with the learned potential PET-OMat"}, "ground_state": {"method": "r²SCAN", "program": "our DFT code", "energy_above_hull_meV_per_atom": 31, "magnetic_order": "antiferromagnetic"}, "run_times": {"this_property": ["Our DFT code, r²SCAN single point with Bader charges (18 atoms, 336 k-points, spin-polarised): 35 s on 16 vCPUs (AMD EPYC)."]}}